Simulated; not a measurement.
{"formula": "Ga2VI8", "space_group": "C2/m", "property": "relaxed structure and formation energy", "method": {"name": "r²SCAN+U+rVV10 (U = 1 eV on V)", "program": "our DFT code", "known_error": "On oxides and halides with a U in our tests, it missed measured formation enthalpies by 0.03 eV per atom and volumes by 2% on average. Its competing phases and elements may have used any of our builds. Put on one zero, their energies agreed within 0.13 meV per atom in nine of ten, but about one magnetic run in fifty ended in another state."}, "notes": ["A learned potential took the relaxation's first steps, and DFT finished it. No distortion of lower symmetry was looked for, except any that an order of spins or orbitals brings, so the crystal may be unstable against one.", "The values with spin–orbit coupling rest on a further run, with no atom moved and the spins started along c. All the others leave it out. In our tests on six compounds, our DFT code and VASP differed by 0.01 eV per atom on average in the coupling's effect on the formation energy.", "The hull is built from a list of measured and predicted phases of these elements, in the same method. Most of those were relaxed by a learned potential and then loosely by DFT, which in a few left the potential's cell as it was.", "The energies of the metals with a U, and of O₂, F₂ and Cl₂, each have a shift that is fitted to measured formation enthalpies.", "A label such as I1 counts that element's sites, in the structure's order.", "Its gap is called direct or indirect in the zone of the magnetic cell, which is twice as large as the crystal's primitive cell and folds its bands.", "In our tests on five chlorides and bromides, the gap in r²SCAN with a U was up to 1.5 eV too narrow.", "r²SCAN+U+rVV10 can choose the wrong magnetic order, or give one to a crystal that really has none."], "caution": "Some of these results are doubtful; see the notes after them.", "values": {"formation_energy_eV_per_atom": -0.601, "energy_above_hull_meV_per_atom": 5, "band_gap_eV": 1.76, "gap_is_direct": false, "least_direct_gap_eV": 1.81, "density_g_per_cm3": 4.74, "volume_Å3_per_atom": 38.4, "magnetic_order": "antiferromagnetic", "kind_of_order_is_decided_in_this_method": true, "net_moment_μB_per_formula_unit": 0.0, "formation_energy_with_spin_orbit_eV_per_atom": -0.587, "band_gap_with_spin_orbit_eV": 1.75, "dimensions_of_bonding": 1, "is_polar": false, "nearest_neighbours_Å": {"Ga–I": 2.52, "V–I": 2.86}, "neighbours": {"Ga": "4 I (1 at 2.52, 1 at 2.57 and 2 at 2.60 Å) [GaI₄ tetrahedron, angles 100 to 114°]", "V": "6 I (4 at 2.86 and 2 at 2.90 Å) [VI₆ octahedron]", "I1": "1 Ga at 2.57 Å and 1 V at 2.90 Å (Ga–I–V 121°)", "I2": "1 Ga at 2.52 Å", "I3": "1 Ga at 2.60 Å and 1 V at 2.86 Å (Ga–I–V 85°)"}, "shortest_distances_of_other_pairs_Å": {"Ga–V": 3.69}, "lowest_mixture_of_other_formulas": [{"formula": "GaI3", "space_group": "P2_1/c", "share_of_atoms": 0.727, "formation_energy_eV_per_atom": -0.543, "structure_is_from": "the Materials Project"}, {"formula": "VI2", "space_group": "P-3m1", "share_of_atoms": 0.273, "formation_energy_eV_per_atom": -0.774, "structure_is_from": "the Materials Project"}], "energy_above_that_mixture_meV_per_atom": 5}, "structure": {"cell": {"a": 14.384, "b": 8.64, "c": 6.804, "beta": 92.45}, "sites": [["Ga", "4i", 0.1726, 0, 0.6136], ["V", "2a", 0, 0, 0], ["I", "4i", 0.1728, 0, 0.2354], ["I", "4i", 0.3407, 0, 0.7313], ["I", "8j", 0.0811, 0.2295, 0.7586]], "relaxed_in": "r²SCAN+U+rVV10 (U = 1 eV on V)", "before_relaxation": {"source": "a calculated one from the Open Quantum Materials Database", "space_group": "C2/m", "cell": {"a": 13.097, "b": 11.228, "c": 6.915, "beta": 97.01}, "sites": [["Ga", "4i", 0.1945, 0, 0.6441], ["V", "2a", 0, 0, 0], ["I", "4i", 0.1881, 0, 0.2633], ["I", "4i", 0.3844, 0, 0.7752], ["I", "8j", 0.0912, 0.1756, 0.7816]]}}, "notes_on_the_results": {"notes": ["The crystal's relaxation moved far from the starting structure.", "Through its 4 I, Ga shares an edge with 1 V, and a corner with 1 V. Through its 6 I, V shares edges with 2 Ga, and corners with 2 Ga.", "The strongest bonds, judged by their lengths, form chains, and the shortest contact between those is I–I at 4.17 Å.", "The formation energy is relative to α-Ga, V's fitted energy and solid I₂.", "Another structure of this formula, one from OQMD in space group C2/m too, lies 3 meV per atom above the crystal, which counts as a tie, and its volume is about 3% larger.", "Occupations of the d shells' natural orbitals, out of 1 for each spin, with U = 1 eV on V: V, majority 0.99, 0.98, 0.97, 0.21, 0.19 and minority 0.15, 0.13, 0.03 × 2, 0.02."]}, "run_times": {"relaxation_and_ground_state": ["The learned potential PET-OMat, first guess at the structure, which DFT may not use (11 atoms): 8 s on 4 vCPUs (Intel Xeon).", "Our DFT code, r²SCAN+U+rVV10 single point, 7 runs (11 atoms): from 9 s (18 k-points, spin-polarised, light settings) to 35 s (24 k-points, spin-polarised) on 4 vCPUs, summing to 2.3 min.", "Our DFT code, r²SCAN+U+rVV10 single point, 11 runs (spin-polarised, light settings): from 5 s (22 atoms, 12 k-points) to 24 s (22 atoms, 24 k-points) on 16 vCPUs, summing to 2.4 min.", "Our DFT code, r²SCAN+U+rVV10 relaxation, 4 runs (spin-polarised): from 9 s (11 atoms, 24 k-points, 2 steps) to 42 s (22 atoms, 45 k-points, 2 steps) on 16 vCPUs, summing to 79 s.", "Our DFT code, r²SCAN+U+rVV10 single point with band energies, 4 runs (22 atoms, spin-polarised): from 32 s (12 k-points, bands at 13 k-points) to 1.8 min (45 k-points, bands at 44 k-points) on 16 vCPUs, summing to 3.7 min.", "Our DFT code, r²SCAN+U+rVV10+SOC single point with band energies (22 atoms, 12 k-points, bands at 13 k-points): 1.9 min on 16 vCPUs (Intel Xeon).", "Together these used 2.6 vCPU-hours."]}}